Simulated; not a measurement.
{"formula": "Nb5Si3", "space_group": "I4/mcm", "property": "relaxed structure and ground state", "method": {"name": "r²SCAN-L", "program": "VASP 6.6.1", "in_general": "The crystal is relaxed with density functional theory in VASP, a plane-wave PAW code, using r²SCAN-L, a meta-GGA functional that takes the density's Laplacian in place of the orbitals' kinetic energy, with spin. DFT starts from a learned potential's guess (PET-MAD or PET-OMat) where that lies near the starting structure, and from the starting structure too where the guess goes far. A few collinear magnetic orders are tried wherever a moment survives, and the relaxation keeps the starting symmetry unless such an order lowers it. All this is at 0 K, for perfectly ordered crystals, without zero-point energy, spin–orbit coupling, a Hubbard U or long-range dispersion forces. VASP gives the energies, forces and stresses, and our own optimiser moves the atoms and the cell, with the stress corrected for the finite cutoff. With moments it converges badly in VASP at these settings. In our tests on 16 small magnets a tenth of its runs failed, and only four crystals had a result after four or more hours on 16 CPUs. Four elements that it doesn't take here converged in it to energies that seem too low by over 0.1 eV per atom, and a compound could do the same.", "caveats": ["In our tests this functional took one or more elements, which it isn't run on, to energies that seem too low by over 0.1 eV per atom. A compound could do the same."]}, "values": {"volume_Å3_per_atom": 16.11, "density_g_per_cm3": 7.07, "formation_energy_eV_per_atom": -0.656, "band_gap_eV": 0.0, "magnetic_order": "none"}, "structure": {"cell": {"a": 6.585, "c": 11.89}, "sites": [["Nb", "4c", 0, 0, 0], ["Nb", "16l", 0.1662, 0.6662, 0.149], ["Si", "4a", 0, 0, 0.25], ["Si", "8h", 0.3712, 0.8712, 0]], "relaxed_in": "r²SCAN-L", "starting_structure": "a measured one from the Crystallography Open Database", "before_relaxation": {"space_group": "I4/mcm", "cell": {"a": 6.57, "c": 11.884}, "sites": [["Nb", "4c", 0, 0, 0], ["Nb", "16l", 0.166, 0.666, 0.15], ["Si", "4a", 0, 0, 0.25], ["Si", "8h", 0.375, 0.875, 0]]}}, "measured": ["Measured at an unlisted temperature: a = 6.570 Å and c = 11.884 Å (Monatshefte für Chemie 86, 859, 1955; COD 1528784). The relaxed volume is 0.5% larger. In the measured cell, the relaxed fractional coordinates put every atom within 0.04 Å of its measured place. One Si atom's nearest Si in the measured crystal lies at 2.32 Å, and in the relaxed one those two lie 2.40 Å apart. Either the calculation or the measurement may be at fault, since published coordinates are often much less sure than the cell."], "notes_on_the_results": {"notes": ["Relaxed Nb₅Si₃: space group I4/mcm, 16 atoms in the primitive cell, 16.11 Å³ per atom, 7.07 g/cm³", "Neighbours: Nb1 has 6 Si (4 at 2.59 and 2 at 2.97 Å) and 8 Nb at 3.03 Å. Nb2 has 5 Si (1 at 2.61, 2 at 2.64 and 2 at 2.73 Å) and 11 Nb at 2.86 to 3.54 Å. Si1 has 10 Nb (8 at 2.73 and 2 at 2.97 Å). Si2 has 1 Si at 2.40 Å and 8 Nb (2 at 2.59, 2 at 2.61 and 4 at 2.64 Å).", "Formation energy: −0.656 eV per atom, from bcc Nb (space group Im-3m) and Si (space group Fd-3m).", "Magnetism: no moments. No lower state came from starting with parallel spins.", "Band gap (r²SCAN-L): none, so it is a metal. The density of states at the Fermi level, averaged over about 0.1 eV, is 0.39 per eV per atom."]}, "run_times": {"this_calculation": ["VASP, r²SCAN-L single point, 2 runs (16 atoms, light settings): 4.2 min (16 k-points, spin-polarised) and 4.5 min (5×5×5 k-mesh) on 4 vCPUs.", "VASP, r²SCAN-L single point, 2 runs (16 atoms): 5.8 min (200 k-points) and 15 min (5×5×5 k-mesh, spin-polarised, light settings) on 16 vCPUs (AMD EPYC).", "The learned potential PET-OMat, finite-difference Hessian to precondition DFT's relaxation, 2 runs (16 atoms): 12 to 13 s each on 4 vCPUs.", "VASP, r²SCAN-L relaxation, 2 runs (16 atoms, 3 steps): 8.5 min (75 k-points) and 11 min (200 k-points) on 16 vCPUs (AMD EPYC).", "VASP, r²SCAN-L single point with band energies (16 atoms, 200 k-points, bands at 61 k-points): 4.7 min on 16 vCPUs (Intel Xeon).", "Together these used 13 vCPU-hours."]}}